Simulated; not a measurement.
{"formula": "Sc2Ni2Ga", "space_group": "Cmmm", "property": "relaxed structure and formation energy", "method": {"name": "r²SCAN", "program": "dft", "known_error": "On alloys and other crystals with few anions or none in our tests, it missed measured formation enthalpies by 0.05 eV per atom and volumes by 1.5% on average. Its competing phases and elements may have used any of our builds. Put on one zero, their energies agreed within 0.13 meV per atom in nine of ten, but about one magnetic run in fifty ended in another state."}, "notes": ["A learned potential took the relaxation's first steps, and DFT finished it. No distortion of lower symmetry was looked for, except any that an order of spins or orbitals brings, so the crystal may be unstable against one.", "The hull is built from a list of measured and predicted phases of these elements, in the same method. Most of those were relaxed by a learned potential and then loosely by DFT, which in a few left the potential's cell as it was.", "In our tests the cohesive energies of 22 transition metals missed by 0.4 eV per atom on average, and a compound carries its elements' errors in proportion.", "The states at the Fermi level are averaged over about 0.1 eV.", "The formation energy is relative to hcp Sc (ferromagnetic in r²SCAN, unlike the real metal; the moments lower that metal by about 40 meV per Sc atom), ferromagnetic fcc Ni and α-Ga."], "structure": {"cell": {"a": 3.678, "b": 13.072, "c": 3.334}, "sites": [["Sc", "4i", 0, 0.1305, 0], ["Ni", "4j", 0, 0.3073, 0.5], ["Ga", "2c", 0.5, 0, 0.5]], "relaxed_in": "r²SCAN", "before_relaxation": {"source": "a calculated one from the Alexandria database", "space_group": "Cmmm", "cell": {"a": 3.683, "b": 13.218, "c": 3.369}, "sites": [["Sc", "4i", 0, 0.1304, 0], ["Ni", "4j", 0, 0.3082, 0.5], ["Ga", "2c", 0.5, 0, 0.5]]}}, "values": {"formation_energy_eV_per_atom": -0.564, "energy_above_hull_meV_per_atom": 51, "cohesive_energy_eV_per_atom": 4.6, "band_gap_eV": 0.0, "states_at_fermi_level_per_eV_per_atom": 0.56, "unenhanced_sommerfeld_coefficient_mJ_per_K2_per_mol_of_atoms": 1.31, "density_g_per_cm3": 5.74, "volume_Å3_per_atom": 16.03, "magnetic_order": "none", "dimensions_of_bonding": 3, "is_polar": false, "nearest_neighbours_Å": {"Ni–Ni": 2.37, "Ni–Ga": 2.52, "Sc–Ni": 2.61}, "neighbours": {"Sc": "6 Ni (4 at 2.61 and 2 at 2.85 Å), 4 Ga at 3.01 Å and 3 Sc (2 at 3.33 and 1 at 3.41 Å)", "Ni": "2 Ni at 2.37 Å, 1 Ga at 2.52 Å and 6 Sc (4 at 2.61 and 2 at 2.85 Å)", "Ga": "2 Ni at 2.52 Å (180° apart) and 8 Sc at 3.01 Å"}, "shortest_distances_of_other_pairs_Å": {"Ga–Ga": 3.33}, "lowest_mixture_of_other_formulas": [{"formula": "Sc2Ni3Ga", "space_group": "P6_3/mmc", "share_of_atoms": 0.525, "formation_energy_eV_per_atom": -0.602, "structure_is_from": "OQMD"}, {"formula": "Sc11Ni4Ga9", "space_group": "Cmmm", "share_of_atoms": 0.3, "formation_energy_eV_per_atom": -0.674, "structure_is_from": "Alexandria"}, {"formula": "ScNi", "space_group": "Pm-3m", "share_of_atoms": 0.175, "formation_energy_eV_per_atom": -0.466, "structure_is_from": "the Materials Project"}], "energy_above_that_mixture_meV_per_atom": 36}, "notes_on_the_results": {"notes": ["The crystal lies 51 meV per atom above another structure of this formula, one built by analogy with a form of Y₂Ni₂Ga, in space group Immm. That structure has a formation energy of −0.615 eV per atom and 15.7 Å³ per atom, and is listed with 5 atoms in its primitive cell. On its own mesh of k-points, that structure's gap is zero in r²SCAN.", "No lower state came from starting with parallel or opposed spins."]}, "run_times": {"relaxation_and_ground_state": ["The learned potential PET-OMat, first guess at the structure, which DFT may not use (5 atoms): 20 s on 4 vCPUs (Intel Xeon).", "r²SCAN single point, 10 runs: from 9 s (5 atoms, 120 k-points, spin-polarised) to 34 s (5 atoms, 1,188 k-points) on 4 vCPUs (Intel Xeon), summing to 3.1 min.", "r²SCAN single point (10 atoms, 192 k-points, spin-polarised, light settings): 10 s on 16 vCPUs (Intel Xeon).", "r²SCAN relaxation (5 atoms, 448 k-points, 7 steps): 24 s on 4 vCPUs (Intel Xeon).", "r²SCAN single point with band energies (5 atoms, 540 k-points, bands at 432 k-points): 17 s on 4 vCPUs (Intel Xeon).", "Together these used 19 vCPU-minutes."]}}